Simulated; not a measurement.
{"formula": "GaBr3", "space_group": "P2_1/c", "property": "relaxed structure and ground state", "method": {"name": "SCAN", "program": "VASP 6.6.1", "in_general": "The crystal is relaxed with density functional theory in VASP, a plane-wave PAW code, using SCAN, a meta-GGA functional, with spin. DFT starts from a learned potential's guess (PET-MAD or PET-OMat) where that lies near the starting structure, and from the starting structure too where the guess goes far. A few collinear magnetic orders are tried wherever a moment survives, and the relaxation keeps the starting symmetry unless such an order lowers it. All this is at 0 K, for perfectly ordered crystals, without zero-point energy, spin–orbit coupling, a Hubbard U or long-range dispersion forces. VASP gives the energies, forces and stresses, and our own optimiser moves the atoms and the cell, with the stress corrected for the finite cutoff."}, "values": {"volume_Å3_per_atom": 33.84, "density_g_per_cm3": 3.8, "formation_energy_eV_per_atom": -0.878, "band_gap_eV": 3.73, "least_direct_gap_eV": 3.75, "magnetic_order": "none"}, "structure": {"cell": {"a": 8.982, "b": 5.698, "c": 11.118, "beta": 107.89}, "sites": [["Ga", "4e", 0.1982, 0.0029, 0.0488], ["Br", "4e", 0.0009, 0.7217, 0.3863], ["Br", "4e", 0.3245, 0.2519, 0.4522], ["Br", "4e", 0.3282, 0.7393, 0.7082]], "relaxed_in": "SCAN", "starting_structure": "a measured one from the Crystallography Open Database", "before_relaxation": {"space_group": "P2_1/c", "cell": {"a": 8.874, "b": 5.637, "c": 11.006, "beta": 107.81}, "sites": [["Ga", "4e", 0.2005, 0.0022, 0.0496], ["Br", "4e", 0.0014, 0.7233, 0.385], ["Br", "4e", 0.3276, 0.2485, 0.4531], ["Br", "4e", 0.3297, 0.7439, 0.7096]]}}, "measured": ["Measured at an unlisted temperature: a = 8.874 Å, b = 5.637 Å, c = 11.006 Å and β = 107.81° (Zeitschrift für Kristallographie 219, 88, 2004; COD 8103998). The relaxed volume is 3.3% larger. In the measured cell, the relaxed fractional coordinates put every atom within 0.04 Å of its measured place."], "notes_on_the_results": {"notes": ["Relaxed GaBr₃: space group P2_1/c, 16 atoms in the primitive cell, 33.84 Å³ per atom, 3.80 g/cm³", "Neighbours: Ga has 4 Br (2 at 2.27 and 2 at 2.46 Å) [GaBr₄ tetrahedron, angles 93 to 122°]. Br1 has 2 Ga at 2.46 Å (87° apart). Br2 has 1 Ga at 2.27 Å. Br3 has 1 Ga at 2.27 Å. The shortest Ga–Ga distance is 3.39 Å.", "The strongest bonds, judged by their lengths, form separate Ga₂Br₆ groups, and the shortest contact between those is Br–Br at 3.90 Å.", "Formation energy: −0.878 eV per atom, from α-Ga (space group Cmce) and solid Br₂ (space group Cmce).", "Magnetism: no moments survive from a start with parallel spins.", "Band gap (SCAN): 3.73 eV, indirect, from a point near k = (0.41, 0.42, 0.17) to Γ. The least direct gap is 3.75 eV, at Γ. Here k is in the reciprocal axes of the conventional cell."]}, "run_times": {"this_calculation": ["VASP, SCAN single point (16 atoms, 12 k-points, spin-polarised, light settings): 88 min on 16 vCPUs (AMD EPYC).", "The learned potential PET-OMat, finite-difference Hessian to precondition DFT's relaxation, 2 runs (16 atoms): 9 s each on 4 vCPUs.", "VASP, SCAN relaxation, 2 runs (16 atoms): 36 min (36 k-points, 4 steps) and 49 min (12 k-points, 10 steps) on 16 vCPUs (AMD EPYC).", "VASP, SCAN single point with band energies (16 atoms, 24 k-points, bands at 90 k-points): 25 min on 16 vCPUs (AMD EPYC).", "Together these used 53 vCPU-hours."]}}